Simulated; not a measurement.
{"formula": "Y2Mn3Sb3O14", "space_group": "C2/m", "property": "infrared spectrum", "method": {"name": "r²SCAN+U (U = 1.7 eV on Mn), from the harmonic vibrations at Γ and the Born charges, with those charges from Berry phases, and with the electronic permittivity in HSE06", "program": "dft", "known_error": "In our tests of r²SCAN on 200 measured infrared and Raman lines of 41 crystals, half of the frequencies were within 1.6% and nine in ten within 7%, soft ones worst, but no intensity was compared with a measurement; none of those tests was on a magnet."}, "notes": ["By symmetry, the optical modes are 12Ag + 9Bg, seen in Raman spectra alone; and 18Au + 24Bu, seen in infrared spectra alone.", "Only a few kinds of bond are examined in naming a mode's motion, so it may also stretch others.", "The lines are at their harmonic, transverse frequencies, and a negative one is imaginary. Stability away from Γ wasn't calculated. Intensities are areas, averaged over directions and for a mole of the formula as it's written. A relative one has the largest as 100, and is null where symmetry forbids the line. Brackets give the direction of the field that is absorbed. Only the main shares of the kinetic energy are given.", "The values leave out spin–orbit coupling.", "The remaining notes are on the crystal's structure and ground state.", "In our tests on oxides of divalent Mn or Ni, the gap in r²SCAN with a U was mostly too narrow, by up to 1.8 eV.", "r²SCAN+U can choose the wrong magnetic order, or give one to a crystal that really has none."], "caution": "Some of these results are doubtful; see the notes after them.", "values": {"infrared_active_lines": 42, "strongest_line_cm-1": null, "as_calculated_for_the_unstable_structure": {"strongest_line_cm-1": 338, "its_intensity_km_per_mol": 2087, "total_intensity_km_per_mol": 17557, "highest_polar_longitudinal_frequency_cm-1": 787, "lines": [{"frequency_cm-1": -34, "symmetry": "Au (∥ b)", "relative_intensity": 7, "raman_active": false, "kinetic_energy": "Mn 77%"}, {"frequency_cm-1": 30, "symmetry": "Bu (⊥ b)", "relative_intensity": 6, "raman_active": false, "kinetic_energy": "Mn 88%"}, {"frequency_cm-1": 70, "symmetry": "Au (∥ b)", "relative_intensity": 6, "raman_active": false, "kinetic_energy": "Mn 69%, Y 20%"}, {"frequency_cm-1": 102, "symmetry": "Bu (⊥ b)", "relative_intensity": 10, "raman_active": false, "kinetic_energy": "Mn 42%, Y 26%, Sb 22%"}, {"frequency_cm-1": 114, "symmetry": "Au (∥ b)", "relative_intensity": 0, "raman_active": false, "kinetic_energy": "Y 64%, Sb 17%, Mn 17%"}, {"frequency_cm-1": 120, "symmetry": "Bu (⊥ b)", "relative_intensity": 0, "raman_active": false, "kinetic_energy": "Mn 47%, Y 26%, Sb 22%"}, {"frequency_cm-1": 128, "symmetry": "Au (∥ b)", "relative_intensity": 2, "raman_active": false, "kinetic_energy": "Y 56%, Sb 33%"}, {"frequency_cm-1": 134, "symmetry": "Bu (⊥ b)", "relative_intensity": 11, "raman_active": false, "kinetic_energy": "Mn 35%, Y 30%, Sb 20%"}, {"frequency_cm-1": 146, "symmetry": "Au (∥ b)", "relative_intensity": 2, "raman_active": false, "kinetic_energy": "Y 61%, Sb 20%"}, {"frequency_cm-1": 159, "symmetry": "Bu (⊥ b)", "relative_intensity": 2, "raman_active": false, "kinetic_energy": "Mn 56%, Y 34%"}, {"frequency_cm-1": 162, "symmetry": "Au (∥ b)", "relative_intensity": 2, "raman_active": false, "kinetic_energy": "Sb 60%, Y 28%"}, {"frequency_cm-1": 171, "symmetry": "Bu (⊥ b)", "relative_intensity": 4, "raman_active": false, "kinetic_energy": "Mn 44%, Y 29%, Sb 15%"}, {"frequency_cm-1": 181, "symmetry": "Ag", "relative_intensity": null, "raman_active": true, "kinetic_energy": "O 100%"}, {"frequency_cm-1": 183, "symmetry": "Au (∥ b)", "relative_intensity": 0, "raman_active": false, "kinetic_energy": "Sb 46%, Mn 32%, O 22%"}, {"frequency_cm-1": 188, "symmetry": "Bu (⊥ b)", "relative_intensity": 2, "raman_active": false, "kinetic_energy": "Sb 39%, Mn 34%, O 25%"}, {"frequency_cm-1": 200, "symmetry": "Bu (⊥ b)", "relative_intensity": 17, "raman_active": false, "kinetic_energy": "Sb 45%, O 29%, Y 19%"}, {"frequency_cm-1": 200, "symmetry": "Au (∥ b)", "relative_intensity": 0, "raman_active": false, "kinetic_energy": "Sb 43%, O 33%, Y 22%"}, {"frequency_cm-1": 208, "symmetry": "Bg", "relative_intensity": null, "raman_active": true, "kinetic_energy": "O 100%"}, {"frequency_cm-1": 226, "symmetry": "Bg", "relative_intensity": null, "raman_active": true, "kinetic_energy": "O 100%"}, {"frequency_cm-1": 231, "symmetry": "Au (∥ b)", "relative_intensity": 46, "raman_active": false, "kinetic_energy": "Sb 44%, O 38%"}, {"frequency_cm-1": 240, "symmetry": "Bu (⊥ b)", "relative_intensity": 33, "raman_active": false, "kinetic_energy": "O 41%, Mn 23%, Y 20%"}, {"frequency_cm-1": 251, "symmetry": "Bu (⊥ b)", "relative_intensity": 42, "raman_active": false, "kinetic_energy": "O 41%, Mn 35%, Sb 24%"}, {"frequency_cm-1": 269, "symmetry": "Bu (⊥ b)", "relative_intensity": 26, "raman_active": false, "kinetic_energy": "O 34%, Mn 28%, Y 25%"}, {"frequency_cm-1": 280, "symmetry": "Ag", "relative_intensity": null, "raman_active": true, "kinetic_energy": "O 100%"}, {"frequency_cm-1": 284, "symmetry": "Bu (⊥ b)", "relative_intensity": 1, "raman_active": false, "kinetic_energy": "O 68%, Sb 18%"}, {"frequency_cm-1": 293, "symmetry": "Bu (⊥ b)", "relative_intensity": 3, "raman_active": false, "kinetic_energy": "O 73%"}, {"frequency_cm-1": 298, "symmetry": "Ag", "relative_intensity": null, "raman_active": true, "kinetic_energy": "O 100%"}, {"frequency_cm-1": 303, "symmetry": "Au (∥ b)", "relative_intensity": 1, "raman_active": false, "kinetic_energy": "O 87%"}, {"frequency_cm-1": 323, "symmetry": "Au (∥ b)", "relative_intensity": 1, "raman_active": false, "kinetic_energy": "O 90%"}, {"frequency_cm-1": 328, "symmetry": "Ag", "relative_intensity": null, "raman_active": true, "kinetic_energy": "O 100%", "motion": "stretches Mn–O"}, {"frequency_cm-1": 329, "symmetry": "Bg", "relative_intensity": null, "raman_active": true, "kinetic_energy": "O 100%"}, {"frequency_cm-1": 331, "symmetry": "Bg", "relative_intensity": null, "raman_active": true, "kinetic_energy": "O 100%"}, {"frequency_cm-1": 333, "symmetry": "Bu (⊥ b)", "relative_intensity": 59, "raman_active": false, "kinetic_energy": "O 64%, Y 19%, Mn 15%"}, {"frequency_cm-1": 338, "symmetry": "Au (∥ b)", "relative_intensity": 100, "raman_active": false, "kinetic_energy": "O 83%"}, {"frequency_cm-1": 341, "symmetry": "Bu (⊥ b)", "relative_intensity": 3, "raman_active": false, "kinetic_energy": "Sb 45%, Mn 27%, O 24%"}, {"frequency_cm-1": 353, "symmetry": "Au (∥ b)", "relative_intensity": 0, "raman_active": false, "kinetic_energy": "O 91%"}, {"frequency_cm-1": 357, "symmetry": "Bu (⊥ b)", "relative_intensity": 0, "raman_active": false, "kinetic_energy": "O 76%"}, {"frequency_cm-1": 362, "symmetry": "Ag", "relative_intensity": null, "raman_active": true, "kinetic_energy": "O 100%"}, {"frequency_cm-1": 371, "symmetry": "Bu (⊥ b)", "relative_intensity": 84, "raman_active": false, "kinetic_energy": "O 65%, Mn 17%, Sb 16%", "motion": "stretches Mn–O"}, {"frequency_cm-1": 380, "symmetry": "Ag", "relative_intensity": null, "raman_active": true, "kinetic_energy": "O 100%"}, {"frequency_cm-1": 409, "symmetry": "Bg", "relative_intensity": null, "raman_active": true, "kinetic_energy": "O 100%"}, {"frequency_cm-1": 417, "symmetry": "Bu (⊥ b)", "relative_intensity": 33, "raman_active": false, "kinetic_energy": "O 63%, Mn 24%", "motion": "stretches Mn–O"}, {"frequency_cm-1": 443, "symmetry": "Au (∥ b)", "relative_intensity": 51, "raman_active": false, "kinetic_energy": "O 60%, Sb 25%"}, {"frequency_cm-1": 456, "symmetry": "Bu (⊥ b)", "relative_intensity": 17, "raman_active": false, "kinetic_energy": "O 69%, Sb 27%"}, {"frequency_cm-1": 461, "symmetry": "Bu (⊥ b)", "relative_intensity": 16, "raman_active": false, "kinetic_energy": "O 81%, Sb 17%"}, {"frequency_cm-1": 477, "symmetry": "Ag", "relative_intensity": null, "raman_active": true, "kinetic_energy": "O 100%"}, {"frequency_cm-1": 478, "symmetry": "Au (∥ b)", "relative_intensity": 2, "raman_active": false, "kinetic_energy": "O 51%, Mn 24%, Sb 24%"}, {"frequency_cm-1": 479, "symmetry": "Bu (⊥ b)", "relative_intensity": 10, "raman_active": false, "kinetic_energy": "O 71%, Sb 20%"}, {"frequency_cm-1": 496, "symmetry": "Ag", "relative_intensity": null, "raman_active": true, "kinetic_energy": "O 100%"}, {"frequency_cm-1": 504, "symmetry": "Ag", "relative_intensity": null, "raman_active": true, "kinetic_energy": "O 100%"}, {"frequency_cm-1": 512, "symmetry": "Bg", "relative_intensity": null, "raman_active": true, "kinetic_energy": "O 100%"}, {"frequency_cm-1": 560, "symmetry": "Bg", "relative_intensity": null, "raman_active": true, "kinetic_energy": "O 100%", "motion": "stretches Sb–O"}, {"frequency_cm-1": 627, "symmetry": "Ag", "relative_intensity": null, "raman_active": true, "kinetic_energy": "O 100%", "motion": "stretches Sb–O"}, {"frequency_cm-1": 641, "symmetry": "Bg", "relative_intensity": null, "raman_active": true, "kinetic_energy": "O 100%", "motion": "stretches Sb–O"}, {"frequency_cm-1": 669, "symmetry": "Bu (⊥ b)", "relative_intensity": 93, "raman_active": false, "kinetic_energy": "O 92%", "motion": "stretches Sb–O"}, {"frequency_cm-1": 674, "symmetry": "Au (∥ b)", "relative_intensity": 71, "raman_active": false, "kinetic_energy": "O 92%", "motion": "stretches Sb–O"}, {"frequency_cm-1": 689, "symmetry": "Bu (⊥ b)", "relative_intensity": 60, "raman_active": false, "kinetic_energy": "O 91%", "motion": "stretches Sb–O"}, {"frequency_cm-1": 745, "symmetry": "Au (∥ b)", "relative_intensity": 10, "raman_active": false, "kinetic_energy": "O 94%", "motion": "stretches Sb–O"}, {"frequency_cm-1": 755, "symmetry": "Bu (⊥ b)", "relative_intensity": 6, "raman_active": false, "kinetic_energy": "O 92%", "motion": "stretches Sb–O"}, {"frequency_cm-1": 762, "symmetry": "Au (∥ b)", "relative_intensity": 0, "raman_active": false, "kinetic_energy": "O 95%", "motion": "stretches Sb–O"}, {"frequency_cm-1": 774, "symmetry": "Ag", "relative_intensity": null, "raman_active": true, "kinetic_energy": "O 100%", "motion": "stretches Sb–O and Mn–O"}, {"frequency_cm-1": 809, "symmetry": "Bg", "relative_intensity": null, "raman_active": true, "kinetic_energy": "O 100%", "motion": "stretches Sb–O"}, {"frequency_cm-1": 810, "symmetry": "Ag", "relative_intensity": null, "raman_active": true, "kinetic_energy": "O 100%", "motion": "stretches Sb–O"}]}}, "structure": {"cell": {"a": 12.189, "b": 7.268, "c": 7.208, "beta": 123.96}, "sites": [["Y", "4e", 0.25, 0.25, 0], ["Mn", "2a", 0, 0, 0], ["Mn", "2c", 0, 0, 0.5], ["Mn", "2d", 0, 0.5, 0.5], ["Sb", "2b", 0, 0.5, 0], ["Sb", "4f", 0.25, 0.25, 0.5], ["O", "4i", 0.1163, 0, 0.8695], ["O", "4i", 0.1732, 0, 0.4385], ["O", "4i", 0.4072, 0, 0.1445], ["O", "8j", 0.123, 0.294, 0.1759], ["O", "8j", 0.1287, 0.304, 0.5887]], "relaxed_in": "r²SCAN+U (U = 1.7 eV on Mn)", "starting_structure": "a calculated one from the Alexandria database"}, "ground_state": {"method": "r²SCAN+U", "program": "dft", "energy_above_hull_meV_per_atom": 9, "magnetic_order": "ferrimagnetic", "kind_of_order_is_decided_in_this_method": false}, "notes_on_the_results": {"notes": ["Those differ slightly, which adds to the error of any difference between the runs, and can by itself fail a check.", "The field's k-mesh was a little too coarse. So HSE06's response is corrected by half of the change that PBEsol+U shows from that mesh to a converged one, since HSE06's electronic permittivity changed by about that share in our tests. Uncorrected, the mean electronic permittivity is 3.99. In our tests HSE06's electronic permittivity was 5% below the measured one in MnO, and 7 to 25% below PBEsol+U's in four oxides.", "The second strongest line, at 669 cm⁻¹, is 93% as strong as the strongest, so a small error could make them change places. No line or strength counts as a value, since the structure is unstable.", "The Born charges, as means over directions and each element's atoms, are 3.89 for Y, 2.81 for Mn, 4.98 for Sb and −2.23 for O. A line's dipole needn't follow from the mean Born charges, since their principal values run from 2.36 to 3.83 for Mn and from −3.08 to −1.45 for O.", "An imaginary frequency means that in r²SCAN+U the crystal would distort along that vibration. Moving the atoms along the vibration at 34i cm⁻¹ would lower the space group to C2.", "The remaining notes are on the crystal's structure and ground state.", "The magnetic order is undecided, since the lowest states are too close to rank with confidence.", "The gap depends on the order: in r²SCAN+U and on the same k-points, another state, with opposed spins and no net moment, has a gap that is 0.08 eV wider."]}, "run_times": {"this_property": ["r²SCAN+U finite-difference Γ-point phonons with their ground state (22 atoms, 60 k-points, spin-polarised): 13 min on 16 vCPUs (Intel Xeon).", "r²SCAN+U single point with Berry-phase polarisation, 39 runs (22 atoms, 4×4×4 k-mesh, spin-polarised): 13 to 73 s each on 16 vCPUs, summing to 23 min.", "HSE06 single point (22 atoms, 16 k-points, spin-polarised): 1.9 min on 16 vCPUs (Intel Xeon).", "HSE06 DFPT permittivity and Born charges with their ground state (22 atoms, 16 k-points, spin-polarised): 37 min on 32 vCPUs (Intel Xeon).", "PBEsol+U single point, 4 runs (22 atoms, spin-polarised): from 21 s (24 k-points, light settings) to 31 s (48 k-points) on 4 vCPUs (Intel Xeon), summing to 1.8 min.", "PBEsol+U single point (22 atoms, 144 k-points, spin-polarised): 27 s on 16 vCPUs (Intel Xeon).", "PBEsol+U search for the lowest filling of the orbitals, 2 runs (22 atoms, 2×2×2 k-mesh, spin-polarised, light settings): 18 to 22 s each on 4 vCPUs (Intel Xeon).", "PBEsol+U single point with band energies, 3 runs (22 atoms, 144 k-points, spin-polarised): from 9 s (bands at 15 k-points) to 62 s (bands at 79 k-points) on 16 vCPUs, summing to 82 s.", "PBEsol+U DFPT permittivity and Born charges with their ground state (22 atoms, 16 k-points, spin-polarised): 2.2 min on 16 vCPUs (Intel Xeon).", "PBEsol+U DFPT permittivity and Born charges with their ground state (22 atoms, 96 k-points, further k-points of its own for the field's response, spin-polarised): 3.0 min on 16 vCPUs (Intel Xeon).", "Together these used 32 vCPU-hours."]}}